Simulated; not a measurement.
{"formula": "MnBr3", "space_group": "P-1", "property": "magnetic ground state among collinear orders", "method": {"name": "r²SCAN+U+rVV10 (U = 1.7 eV on Mn)", "program": "dft", "known_error": "On oxides and halides with a U in our tests, it told rightly whether a magnet has a net moment or is an antiferromagnet in 158 of 184, missed measured ordered moments by 0.3 μB on average, and gave an order to 10 of 11 that really have none. Its competing phases and elements may have used any of our builds. Put on one zero, their energies agreed within 0.13 meV per atom in nine of ten, but about one magnetic run in fifty ended in another state."}, "notes": ["The moments are spins alone, and a site's is that within a sphere whose radius is about 0.4 of its atom's shortest bond.", "A label such as Br2 counts that element's sites, in the structure's order.", "In our tests on five chlorides and bromides, the gap in r²SCAN with a U was up to 1.5 eV too narrow."], "caution": "Some of these results are doubtful; see the notes after them.", "structure": {"cell": {"a": 6.342, "b": 6.347, "c": 7.07, "alpha": 62.74, "beta": 66.96, "gamma": 64.23}, "sites": [["Mn", "2i", 0.1693, 0.1703, 0.0016], ["Br", "2i", 0.0626, 0.7769, 0.2416], ["Br", "2i", 0.2418, 0.5685, 0.7585], ["Br", "2i", 0.4117, 0.0812, 0.2419]], "relaxed_in": "r²SCAN+U+rVV10 (U = 1.7 eV on Mn)", "starting_structure": "a calculated one from the Alexandria database"}, "values": {"magnetic_order": "antiferromagnetic", "kind_of_order_is_decided_in_this_method": true, "net_moment_μB_per_formula_unit": 0.0, "site_moments_μB": {"Mn": [3.96, -3.96], "Br2": [0.08, -0.08], "Br3": [0.09, -0.09]}, "list_of_orders": [{"order": "spins opposed in all of the Mn–Mn pairs at 3.68 Å, all at 3.78 Å and none at 6.07 Å", "energy_meV_per_magnetic_atom": -5.9}, {"order": "the ground state's order (spins opposed in all of the Mn–Mn pairs at 3.68 Å, all at 3.78 Å and all at 6.07 Å)", "energy_meV_per_magnetic_atom": -5.9}, {"order": "spins opposed in all of the Mn–Mn pairs at 3.68 Å, half at 3.78 Å and all at 6.07 Å", "energy_meV_per_magnetic_atom": -4.0}, {"order": "spins opposed in none of the Mn–Mn pairs at 3.68 Å, all at 3.78 Å and all at 6.07 Å", "energy_meV_per_magnetic_atom": -4.0}, {"order": "parallel spins", "energy_meV_per_magnetic_atom": 0}]}, "ground_state": {"method": "r²SCAN+U+rVV10", "program": "dft", "energy_above_hull_meV_per_atom": 67}, "notes_on_the_results": {"notes": ["By their coarse meshes of k-points, the list's energies can be several meV off.", "Spins are opposed in all of the Mn–Mn pairs at 3.66 Å and in all at 3.78 Å. The spins form alternating (100) layers, 1.9 to 3.7 Å apart.", "This is the lowest state found from 21 collinear starts. The list's distances and energies, per Mn, are from rougher runs with fewer k-points, on the structure relaxed from parallel spins. With the two compared states relaxed and with the full k-points, this state lies 7.3 meV per Mn below parallel spins. The list leaves out further states, from −3.1 up.", "The electrons with a U may settle in several states, and this is the lowest that a search found in this cell."]}}